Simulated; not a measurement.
{"formula": "AlSiAs3", "space_group": "Pnma", "property": "refractive index and optical absorption", "method": {"name": "r²SCAN by independent particles, moved to HSE06's gap, without excitons, local fields, phonons or spin–orbit coupling", "program": "dft", "known_error": "In our tests on 54 crystals with direct gaps over 1.2 eV, it missed the refractive index measured below the gap by 3% on average, while Abbe numbers were about a quarter too high, and absorption near the edge was often only half the measured."}, "notes": ["Coordinates of k are in the reciprocal axes of the conventional cell."], "caution": "Some of these results are doubtful; see the notes after them.", "structure": {"cell": {"a": 6.134, "b": 10.359, "c": 6.414}, "sites": [["Al", "4a", 0, 0, 0], ["Si", "4c", 0.0029, 0.25, 0.4375], ["As", "4c", 0.1124, 0.25, 0.0854], ["As", "8d", 0.1178, 0.0614, 0.6128]], "relaxed_in": "r²SCAN", "starting_structure": "a calculated one from the Alexandria database"}, "values": {"refractive_index_at_long_wavelengths": 3.69, "electronic_permittivity": 13.6, "refractive_index_at_589_nm": 4.39, "refractive_index_at_589_nm_by_polarisation": {"along a": 4.34, "along b": 4.4, "along c": 4.42}, "birefringence_at_long_wavelengths": 0.074, "birefringence_at_589_nm": 0.09, "abbe_number": null, "onset_of_direct_absorption_at_1_per_μm_eV": 1.6, "onset_above_band_gap_eV": 1.14, "onset_of_direct_absorption_at_10_per_μm_eV": 2.4, "direct_absorption_at_589_nm_per_μm": 7.1, "efficiency_of_an_ideal_solar_cell_0.5_μm_thick_by_direct_absorption_percent": 4.5}, "ground_state": {"method": "r²SCAN", "program": "dft", "energy_above_hull_meV_per_atom": 74, "magnetic_order": "none"}, "notes_on_the_results": {"notes": ["Every transition is moved up by 0.26 eV, which makes the least direct gap 1.36 eV, as in HSE06. The band gap in HSE06 is 0.45 eV, and without phonons nothing is absorbed between the two.", "The transition across r²SCAN's least direct gap, at a point near k = (0.15, 0, 0.14), is weak: its Kane energy 2|p|²/m is 0.15 eV, as a mean over polarisations (0.00 along a, 0.45 along b and 0.00 along c). The first transition at that point whose mean Kane energy is 1 eV or more lies 0.44 eV higher.", "Some polarisation reaches 1 per μm at 1.54 eV, and at 1.72 eV all of them do, a spread of 0.18 eV. By axis, it is first reached at 1.63 eV along a, 1.54 eV along b and 1.72 eV along c.", "Up to 8 eV, the mean ε₂, smoothed by 0.1 eV, has a peak of 26 at 4.1 eV.", "Light of 589 nm lies above the direct gap, so the index there is the real part of a complex one, which we haven't tested and which can change fast with the wavelength. The mean index rises by 0.8129 from 656 to 486 nm, for an Abbe number of 4.2, which doesn't count, since the crystal absorbs at or near those wavelengths.", "Sunlight (AM1.5G) offers 66.8 mA/cm² above the band gap of 0.45 eV, of which a film 500 nm thick on a mirror, with no reflection at its front, absorbs 27.2 by direct transitions. With only the radiative loss of a perfect absorber with that gap, a film's efficiency would be 4.5%. With so indirect a gap a real film also absorbs with a phonon's help, as silicon does, and could be far more efficient.", "The onsets share the error of HSE06's gap. In our tests on 27 semiconductors to which it gave under 1 eV, HSE06 missed the measured gap by 0.2 eV on average.", "The remaining notes are on the crystal's structure and ground state.", "In r²SCAN, a gap as narrow as this crystal's is often half the real one, or less."]}, "run_times": {"this_property": ["HSE06 single point with band energies (20 atoms, 54 k-points, bands at 6 k-points): 35 s on 32 vCPUs (AMD EPYC).", "r²SCAN single point with independent-particle optics (20 atoms, 90 k-points, 45-point k-mesh for the optics, 182 bands, k·p interpolation between the k-points): 84 s on 4 vCPUs (AMD EPYC).", "r²SCAN single point with independent-particle optics (20 atoms, 90 k-points, 1 k-point for the optics, 29 empty bands): 37 s on 4 vCPUs (AMD EPYC).", "Together these used 27 vCPU-minutes."]}}